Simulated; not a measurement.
{"formula": "Mo3Pt", "space_group": "Pm-3n", "property": "surface energy and work function", "of": {"face": "(1 1 0)", "termination": "half a plane of Pt, with Mo at 0.88 Å beneath it as cut"}, "method": {"name": "r²SCAN on a slab", "program": "dft", "known_error": "In our r²SCAN tests, work functions were 0.2 eV too low on average and up to 0.7 (37 faces of 16 crystals), and five elements' mean surface energies within 21% of measurement; compounds' are untested."}, "notes": ["The surface stress is rough: in our test on one face of a metal, it went from 0.8 to 1.9 N/m with the mesh and the thickness.", "The cut leaves half of one plane on each side, and a face that ends in a whole plane can have very different values.", "The slab is bare and stoichiometric. A learned potential (PET-OMat) chose its cut and starting positions, from which r²SCAN relaxed it. A reconstruction may have been missed, and no other thickness was tried.", "The values leave out spin–orbit coupling."], "caution": "The crystal's structure or ground state is in some doubt; see the notes after the results.", "values": {"surface_energy_J_per_m2": 3.09, "work_function_eV": 4.54, "tensile_surface_stress_averaged_over_directions_N_per_m": 2.7, "outer_atoms_move_out_from_slab_middle_A": {"Pt": -0.28}}, "structure": {"cell": {"a": 4.985}, "sites": [["Mo", "6c", 0.25, 0, 0.5], ["Pt", "2a", 0, 0, 0]], "relaxed_in": "r²SCAN", "starting_structure": "a calculated one from the Materials Project", "slab": {"atoms": 24, "thickness_A": 10.6, "surface_cell": {"a": 4.98, "b": 7.05, "gamma": 90.0}}}, "ground_state": {"method": "r²SCAN", "program": "dft", "energy_above_hull_meV_per_atom": 70, "magnetic_order": "none"}, "notes_on_the_results": {"notes": ["The cut breaks 34.2 Mo–Pt (2.79 Å) and 28.5 Mo–Mo (2.49 to 3.05 Å) bonds per nm², for the two new faces together.", "Another cut of this face gives 3.17 J/m², as the mean of its two sides.", "Another cut of this face gives 2.98 J/m².", "The remaining notes are on the crystal's structure and ground state.", "Learned potentials relaxed some other structures of this formula and put them higher, and DFT didn't calculate them, so one may still be lower."]}, "run_times": {"this_property": ["The learned potential PET-OMat, first guess at the structure, which DFT may not use (8 atoms): 12 s on 4 vCPUs (Intel Xeon).", "The learned potential PET-OMat, screening and relaxations of candidate slabs, 3 runs (at most 112 atoms): from 45 s (1 face) to 2.2 min (8 faces) on 16 vCPUs (Intel Xeon), summing to 3.7 min.", "r²SCAN relaxation in a fixed cell, 7 runs (cell with vacuum): from 2.7 min (32 atoms, 36 k-points, 7 steps) to 31 min (64 atoms, 18 k-points, 9 steps) on 16 vCPUs, summing to 73 min.", "r²SCAN single point, 10 runs: from 28 s (16 atoms, 832 k-points) to 8.3 min (64 atoms, 40 k-points, cell with vacuum) on 16 vCPUs (AMD EPYC), summing to 23 min.", "r²SCAN single point, 3 runs (8 atoms): from 14 s (1,573 k-points) to 47 s (1,672 k-points) on 4 vCPUs (AMD EPYC), summing to 1.7 min.", "Together these used 26 vCPU-hours.", "These runs were for 7 cuts of its faces together."]}}